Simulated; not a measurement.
{"formula": "Mn2Sn", "space_group": "P6_3/mmc", "property": "Mössbauer parameters", "of": {"nucleus": "119Sn"}, "method": {"name": "r²SCAN", "program": "dft", "known_error": "In our tests its isomer shifts missed 27 measured ones by 0.12 mm/s on average, and its splittings were typically a quarter off, and too large for tin(II)."}, "notes": ["The parameters are for atoms at rest. Velocities are for the γ ray of 23.87 keV. The splitting has the sign of eQVzz, for the excited level's tabulated quadrupole moment Q of −132 mb (Stone, IAEA, INDC(NDS)-0833, 2021).", "The hyperfine field rests on the calculated magnetic order, leaves out its orbital and dipolar parts, and isn't given as a value. At Sb in Pd₂MnSb it was 15% too large (Phys. Rev. C 13, OSTI 7362589).", "The isomer shift is against CaSnO₃ or SnO₂, from the density at the nucleus by a straight line that is fitted to the measured shifts of 27 sites. How well it ranks similar crystals hasn't been tested.", "Spin–orbit coupling is left out, which can move the gradients at and beside Sn. In our tests it moved some heavy elements' by next to nothing, and Bi's in Bi₂Se₃ by over half.", "The gradients are those of the magnetic state, whose order, uneven filling of the orbitals or slight distortion can give a site a gradient or an asymmetry that the structure's symmetry forbids.", "The remaining notes are on the crystal's structure and ground state.", "r²SCAN can give a metal moments that are too large, or that the real one lacks, and can choose the wrong order.", "r²SCAN's large moments on Mn made several metals' volumes over 5% too large in our tests."], "caution": "The crystal's structure or ground state is in some doubt; see the notes after the results.", "structure": {"cell": {"a": 4.675, "c": 5.625}, "sites": [["Mn", "2a", 0, 0, 0], ["Mn", "2c", "1/3", "2/3", 0.25], ["Sn", "2d", "1/3", "2/3", 0.75]], "relaxed_in": "r²SCAN", "starting_structure": "a calculated one from the Alexandria database"}, "values": {"sites": {"Sn": {"isomer_shift_mm_per_s": 1.73, "quadrupole_splitting_mm_per_s": 0.26, "Vzz_1e21_V_per_m2": -3.06, "asymmetry": 0.3, "Vzz_axis": "at right angles to c (towards a neighbouring Mn)", "contact_hyperfine_field_T": null}}}, "ground_state": {"method": "r²SCAN", "program": "dft", "energy_above_hull_meV_per_atom": 45, "magnetic_order": "antiferromagnetic"}, "notes_on_the_results": {"notes": ["At Sn the calculation gives a contact hyperfine field of size 8.7 T.", "By Löwdin's projections, Sn's valence shell holds 1.56 s and 3.59 p electrons, of which the p orbital along the axis of Vzz holds 1.23 electrons, and the two across it 1.18 each on average. These counts move charge from anions to cations, so they compare only between sites with like neighbours, and to about 0.03 electron. In our tests an imbalance of under 0.2 electron followed the gradient poorly. In a few test crystals an s electron was worth about +3.6 mm/s of shift, and a p electron −0.4.", "The remaining notes are on the crystal's structure and ground state.", "In its magnetic order, a distortion shifts atoms by up to 0.02 Å, which is averaged out in the structure that is given."]}, "run_times": {"this_property": ["r²SCAN single point with electric field gradients, 2 runs (12 atoms, spin-polarised): 19 s (420 k-points) and 81 s (840 k-points) on 16 vCPUs.", "r²SCAN single point (12 atoms, 420 k-points, spin-polarised): 55 s on 16 vCPUs (Intel Xeon).", "Together these used 41 vCPU-minutes."]}}